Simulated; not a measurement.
{"formula": "Ti2Ta3W2", "space_group": "C2/m", "property": "Bader charges", "method": {"name": "r²SCAN, with Bader's analysis of the density", "program": "our DFT code", "known_error": "In our tests on over 100 crystals, our DFT code's and VASP's mean charges of an element differed by 0.01 e in the median, and by about 0.3 e at most, in perchlorates, where our DFT code's match a calculation with all the electrons."}, "notes": ["Sites are numbered by element in the order of the structure's list, and are given only where an element's atoms differ by 0.05 e or more.", "A Bader charge is not an oxidation state: in a salt it's usually smaller, and in an alloy it also counts how the atoms share the space.", "Our own script averages the atoms' charges, and gives any maximum of the density on a bond between two like atoms of a non-metal or metalloid to those atoms.", "Electrons between the atoms, as in an electride, count as an atom's unless the density has a maximum there.", "The values leave out spin–orbit coupling."], "structure": {"cell": {"a": 10.205, "b": 3.238, "c": 7.309, "beta": 99.21}, "sites": [["Ti", "4i", 0.4184, 0, 0.2911], ["Ta", "2a", 0, 0, 0], ["Ta", "4i", 0.1453, 0, 0.4125], ["W", "4i", 0.2866, 0, 0.8664]], "relaxed_in": "r²SCAN", "starting_structure": "a calculated one from the Alexandria database"}, "values": {"mean_charges_e": {"Ti": 1.07, "Ta": -0.09, "W": -0.93}, "charges_of_unlike_sites_e": {"Ta1": 0.25, "Ta2": -0.26}, "mean_basin_volumes_Å3": {"Ti": 11.0, "Ta": 18.9, "W": 20.2}}, "ground_state": {"method": "r²SCAN", "program": "our DFT code", "energy_above_hull_meV_per_atom": 69, "magnetic_order": "none"}, "run_times": {"this_property": ["Our DFT code, r²SCAN single point with Bader charges (7 atoms, 768 k-points): 18 s on 16 vCPUs (AMD EPYC)."]}}